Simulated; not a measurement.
{"formula": "Nb4GeB2As", "space_group": "P-6m2", "property": "plasma frequency and Fermi velocity", "method": {"name": "r²SCAN", "program": "The DFT code and BoltzTraP2 26.3.1", "known_error": "In our tests on 28 metals, its plasma frequencies missed the measured ones by 13% in the median and were mostly too high, most of all in the magnets Fe and FeSn, at 1.7 and 2.6 times the measured."}, "notes": ["BoltzTraP2 interpolated the bands from 882 irreducible k-points. The sums over the Fermi surface are at 300 K, without spin–orbit coupling. The plasma frequency is Drude's, unscreened. All electrons are taken to have one mean free path λ, which isn't calculated. Correlations that make electrons heavier are left out."], "values": {"plasma_frequency_eV": 3.63, "rms_fermi_velocity_1e5_m_per_s": 4.48, "resistivity_times_mean_free_path_1e-16_ohm_m2": 18.5, "lowest_plasma_frequency_eV": 2.71, "highest_plasma_frequency_eV": 4.97, "resistivity_times_mean_free_path_along_best_axis_1e-16_ohm_m2": 11.0, "resistivity_times_mean_free_path_along_worst_axis_1e-16_ohm_m2": 28.1}, "structure": {"cell": {"a": 3.343, "c": 12.327}, "sites": [["Nb", "2g", 0, 0, 0.3534], ["Nb", "2h", "1/3", "2/3", 0.1552], ["Ge", "1a", 0, 0, 0], ["B", "2i", "2/3", "1/3", 0.2528], ["As", "1d", "1/3", "2/3", 0.5]], "relaxed_in": "r²SCAN", "starting_structure": "a calculated one from the Open Quantum Materials Database"}, "ground_state": {"method": "r²SCAN", "program": "dft", "energy_above_hull_meV_per_atom": 63, "magnetic_order": "none"}, "notes_on_the_results": {"notes": ["The plasma frequency is 2.71 eV in the ab plane and 4.97 along c, with a root mean square of 3.63. On their own k-mesh, these sums have 0.37 states per eV and atom at the Fermi level.", "The resistivity times λ is 28.1 × 10⁻¹⁶ Ω m² in the ab plane and 11.0 along c, with a harmonic mean of 18.5."]}, "run_times": {"this_property": ["r²SCAN single point with band energies, 2 runs (8 atoms, 576 k-points): 10 s (bands at 72 k-points) and 15 s (bands at 176 k-points) on 4 vCPUs (AMD EPYC).", "r²SCAN single point with band energies, 5 runs (8 atoms, 576 k-points): from 11 s (bands at 375 k-points) to 18 s (bands at 320 k-points) on 16 vCPUs (AMD EPYC), summing to 78 s.", "BoltzTraP2, band interpolation and Boltzmann transport, 4 runs (8 atoms): from 4 s (8 bands, 72 irreducible k-points) to 12 s (7 bands, 882 irreducible k-points) on 4 vCPUs (AMD EPYC), summing to 25 s.", "Together these used 24 vCPU-minutes."]}}